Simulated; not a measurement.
{"step": "cyclo[CH(SiI3)CHCHCHCH]* → (Cp)* + SiI3*", "abbreviations": {"Cp": "cyclopentadienyl, C5H5"}, "face": "Mo₅Si₃(110)", "about": "Part of a network of reactions for the thermal atomic layer deposition of Mo5Si3 on itself. The slab was cut from the crystal at rev-vdW-DF2's lattice (a = 9.661, c = 4.905 Å), and is 6.8 Å thick, with its lowest 39% of atoms held and Si outermost. In rev-vdW-DF2 it had the lowest surface energy of 18 endings of 3 low-index faces that aren't polar, each in its smallest cell, at chemical potentials midway between those of the film's equilibria with its two neighbouring solids. In rev-vdW-DF2's tests of this slab with Cl, CO and an adatom, a finer k-mesh than the energies' moved an energy of adsorption by up to 0.01 eV (0.7%), a wider cell (where the site was the same) by 0.010 eV (0.5%), and more held layers by 0.11 eV (5.8%), where the percentages are of those energies' mean size.", "method": "Plane-wave PAW DFT in our DFT code. rev-vdW-DF2 made the structures and vibrations, from starts that learned potentials proposed, and r²SCAN+rVV10, optB88-vdW and RPBE are single points on those structures. optB88-vdW is close kin to rev-vdW-DF2, so their agreement shows little, and RPBE has no dispersion, so it binds large fragments too weakly. A star marks what is adsorbed. Each fragment is alone in its cell on a clean face, where a film that grows is crowded and rough. Energies are electronic, with no zero-point energy unless they say so. The slab is Mo30Si24, with its lowest 21 atoms held, in a cell of 1.01 nm² by 25 Å, with a dipole correction. Its k-mesh is 2×2 shifted for structures and 3×3 for energies, which are extrapolated from a Gaussian smearing of 0.2 eV. Each energy had a search for lower electronic states. rev-vdW-DF2's also tested for a magnet, and the other methods have spin only where it found one. Wavenumbers are with the slab held still, so by the reduced mass the stretch of a bond to one of its atoms is too low, by up to about half where that atom is much the lighter. Reactants and products are each at their lowest found, and apart, from runs that aren't among those timed here. For a metal complex that any cycle doses, a whole silane, H2, O2, O3 and N2O, that is only among the forms in which it lands from the gas. Free molecules and solids were relaxed in rev-vdW-DF2 too, in cells and meshes of their own, and each method has one cutoff for them and the slab. Atoms count as bonded within 1.22 times the sum of their covalent radii plus 0.1 Å, and hollows of different stacking aren't told apart.", "search": "The learned potential PET-MAD began 18 scans and 40 guesses with the bonds half made, and refined the lowest, which it also tried at 24 other places. Another learned potential climbed from 32 copies of the lowest tops. A second search began from a low pose of cyclo[CH(SiI3)CHCHCHCH]* that DFT had relaxed, and DFT also tried pulling that apart. DFT tried 3 of the lowest paths, and a lower one may exist. Moves between sites and conformers are taken to be faster than the step. One calculator jumped between all these structures, which is the likely cause of any warning on its trajectory's energy.", "known_errors": ["Against 15 barriers of small molecules on Ru, Rh, Ir and NiAl, derived from measurements (three are those of functionals that match molecular beams, one of them RPBE), the mean absolute error was 0.41 eV (46% of the mean size) in rev-vdW-DF2, 0.50 (55%) in r²SCAN+rVV10, 0.35 (39%) in optB88-vdW and 0.16 (18%) in RPBE. On average rev-vdW-DF2 put the 7 from the gas 0.56 eV (77%) too low, the 5 splittings on the surface 0.29 eV (31%) too low and the 3 recombinations 0.28 eV (22%) too high. In rev-vdW-DF2, 29 differences between them of over 0.2 eV (0.87 on average) were 58% off, and 86% had the right sign. So rev-vdW-DF2 missed our pass mark (0.2 eV and 25%, with differences under 50% off and 85% right in sign). RPBE met it. Trends between faces are barely tested. No measured case had a halogen, a precursor or a large ligand, or was on Mo or a silicide.", "A random 162 steps were searched again on PET-MAD alone, about three times as hard and from another seed. In rev-vdW-DF2 its top was over 0.1 eV lower (about 14% of a typical barrier) in 24, and that much higher in 11. Only 10 of the lower ones were converged saddles that lead to the products, and those were at most 0.5 eV lower.", "As a test of the program alone, VASP made r²SCAN+rVV10 single points on the same structures for 1099 steps of smaller fragments without spin. Its barriers differed from our DFT code's by a mean 0.004 eV (0.6% of their mean size), and by at most 0.03."], "outcome": "The top is a saddle that was converged on DFT's forces, with a negative curvature along its mode. DFT relaxations from its two sides gave the structures before and after it. Those could stop at 0.05 eV/Å, so either may be a shelf and no true minimum.", "top_above_the_reactants_eV": {"rev-vdW-DF2": 1.33, "r²SCAN+rVV10": 1.36, "optB88-vdW": 1.35, "RPBE": 1.23, "range": "0.13 eV, 10% of their mean size (0.03 eV without RPBE)"}, "top_above_the_free_molecule_eV": {"rev-vdW-DF2": -0.98, "r²SCAN+rVV10": -0.87, "optB88-vdW": -0.95, "RPBE": 1.05, "range": "2.03 eV, 211% of their mean size (0.11 eV without RPBE)", "signs": "differ, but only by RPBE's"}, "reaction_energy_eV": {"rev-vdW-DF2": -0.29, "r²SCAN+rVV10": -0.21, "optB88-vdW": -0.19, "RPBE": 0.04, "range": "0.33 eV, 181% of their mean size (0.10 eV without RPBE)", "signs": "differ, but only by RPBE's"}, "rates": {"about": "By transition-state theory, at kT/h over the highest in free energy of the top and the two sides, with no tunnelling, diffusion or count of equivalent paths. Where two fragments meet, a constant is per site, and is to be multiplied by both coverages. The adsorbate's atoms vibrate harmonically on a rigid slab, with imaginary modes and those under 50 cm⁻¹ raised to that, which understates the entropy of what is loosely bound.", "°C": [200, 300, 400], "forward": {"rev-vdW-DF2_zero_point_change_to_the_top_eV": -0.04, "rev-vdW-DF2_prefactor_over_the_top_at_300_°C_per_s": "7.0e+11", "log10_rate_constant_per_s": {"rev-vdW-DF2": [-1.9, 0.5, 2.1], "r²SCAN+rVV10": [-2.2, 0.2, 1.9], "optB88-vdW": [-2.1, 0.3, 2.0], "RPBE": [-0.9, 1.3, 2.9], "range": [1.3, 1.1, 1.0], "range_without_RPBE": [0.3, 0.3, 0.2]}}, "backward": {"rev-vdW-DF2_zero_point_change_to_the_top_eV": -0.01, "rev-vdW-DF2_prefactor_over_the_top_at_300_°C_per_s": "5.3e+12", "log10_rate_constant_per_s": {"rev-vdW-DF2": [-4.5, -1.5, 0.6], "r²SCAN+rVV10": [-3.9, -1.0, 1.0], "optB88-vdW": [-3.5, -0.7, 1.3], "RPBE": [0.1, 2.3, 3.9], "range": [4.6, 3.8, 3.3], "range_without_RPBE": [1.0, 0.8, 0.7]}}, "from_the_gas": {"about": "Of an ideal gas that is trapped at every collision, and then either leaves or takes this step, on 15 sites a nm².", "collisions_per_site_and_s_at_10_Pa": [3700.0, 3400.0, 3100.0], "log10_chance_per_collision": {"rev-vdW-DF2": [0.0, 0.0, -0.1], "r²SCAN+rVV10": [0.0, -0.1, -0.4], "optB88-vdW": [0.0, 0.0, -0.2], "RPBE": [-18.1, -16.1, -14.6], "range": [18.1, 16.1, 14.5], "range_without_RPBE": [0.0, 0.1, 0.3]}}}, "in_rev-vdW-DF2": {"apart": {"cyclo[CH(SiI3)CHCHCHCH]*": "I to 2 Mo (×2); Si to 1 Si", "(Cp)*": "C to 1 Si (×2); C to 1 Mo", "SiI3*": "I to 2 Mo (×2); Si to 1 Si"}, "along_the_path": {"before": {"eV_against_the_top_on_the_structures_mesh": -0.63, "parting_Si2–C5_Å": 1.91, "bonded": "I to 2 Mo; C to 1 Si (×2); C to 1 Mo (×2)"}, "top": {"eV_against_the_top_on_the_structures_mesh": 0.0, "parting_Si2–C5_Å": 2.58, "bonded": "I to 2 Mo; C to 1 Si (×2); C to 1 Mo (×2)"}, "after": {"eV_against_the_top_on_the_structures_mesh": -0.39, "parting_Si2–C5_Å": 3.77, "bonded": "I to 2 Mo; C to 1 Mo (×3); C to 1 Si (×2)"}}, "at_the_top": {"bonds_to_the_slab_Å": {"I3–Mo(s)": [2.85, 2.86], "C7–Si(s)": [1.93], "C9–Si(s)": [1.93], "C11–Mo(s)": [2.48], "C13–Mo(s)": [2.38]}, "own_bonds_Å": {"I1–Si2": 2.53, "Si2–I3": 2.92, "Si2–I4": 2.54, "C5–C7": 1.51, "C7–C9": 1.55, "C9–C11": 1.51, "C5–C13": 1.44, "C11–C13": 1.42}, "bader_charge_e": -1.62, "bader_charges_e": {"I1": -0.41, "Si2": 0.85, "I3": -0.3, "I4": -0.42, "C5": -0.14, "C7": -0.58, "C9": -0.58, "C11": -0.15, "C13": -0.15}, "work_function_eV": {"clean": 4.92, "with_it": 4.67}, "d_band_centre_of_the_bonded_atoms_when_clean_eV": -0.32, "largest_move_of_a_slab_atom_Å": 0.18, "wavenumbers_cm-1": "131i 15 22 24 36 54 63 82 93 112 133 168 192 232 260 282 321 444 558 647 718 724 793 829 852 881 928 947 997 1014 1043 1051 1135 1200 1242 1317 1365 2960 3002 3044 3079 3088", "structure_Å": "I1 0.00 0.00 5.50; Si2 0.67 -1.29 3.43; I3 -1.19 0.05 1.62; I4 -0.55 -3.51 3.54; C5 2.50 -1.42 1.62; H6 1.65 -0.88 1.22; C7 3.83 -0.71 1.78; H8 3.90 0.01 2.61; C9 4.90 -1.83 1.77; H10 5.51 -1.90 2.69; C11 4.12 -3.07 1.42; H12 4.56 -4.06 1.52; C13 2.72 -2.83 1.42; H14 1.95 -3.59 1.54; Mo(s) -0.19 0.91 -0.91; Mo(s) -1.95 -1.10 -0.89; Si(s) 3.92 0.07 0.02; Si(s) 5.81 -1.74 0.07; Mo(s) 3.33 -2.53 -0.87"}}, "notes": ["cyclo[CH(SiI3)CHCHCHCH]* is taken as it lands from the gas, with no full bond from its Si to the slab. A form with one may be much lower, and may be the one in which it lands on another face."], "run_times": ["a search for a fragment's poses with the learned potential PET-MAD (68 atoms): 803 s on 16 vCPUs (AMD EPYC).", "a search for a step's saddles with the learned potential PET-MAD, 3 runs (68 atoms): 1,211 to 1,616 s each on 16 vCPUs (Intel Xeon).", "rev-vdW-DF2 search for a saddle and its ends in our DFT code, with the learned potential PET-MAD choosing the steps, 5 runs (68 atoms): 277 to 643 s each on 16 vCPUs (AMD EPYC, Intel Xeon).", "rev-vdW-DF2 relaxation of a slab in our DFT code (54 atoms): 20 s on 16 vCPUs (AMD EPYC).", "rev-vdW-DF2 single point on a slab in our DFT code, with a search for lower electronic states, 3 runs (54 to 68 atoms): 17 to 216 s each on 16 vCPUs (AMD EPYC, Intel Xeon).", "r²SCAN+rVV10 single point on a slab in our DFT code, with a search for lower electronic states, 2 runs (54 to 68 atoms): 51 to 75 s each on 16 vCPUs (AMD EPYC).", "optB88-vdW single point on a slab in our DFT code, with a search for lower electronic states, 2 runs (54 to 68 atoms): 41 to 56 s each on 16 vCPUs (Intel Xeon).", "RPBE single point on a slab in our DFT code, with a search for lower electronic states, 2 runs (54 to 68 atoms): 29 to 41 s each on 16 vCPUs (AMD EPYC, Intel Xeon).", "searches for saddles and their ends with a learned potential, and not DFT (68 atoms): 40 s on one shared H100.", "rev-vdW-DF2 force constants of an adsorbate by finite differences in our DFT code, 3 runs (68 atoms): 336 to 390 s each on 16 vCPUs (AMD EPYC, Intel Xeon)."]}